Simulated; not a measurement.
{"formula": "Ti5Ru6Al", "space_group": "Immm", "property": "optical response and colour of a metal", "method": {"name": "r²SCAN", "program": "dft", "known_error": "In our tests on 21 metals, its reflectance near 633 nm missed the measured one by 4 percentage points in the median, but by 19 to 28 in copper, TiN and AuAl₂, and in an earlier test by 38 in VN."}, "notes": ["The spectrum is that of independent particles, without local fields or spin–orbit coupling. The free electrons' damping isn't calculated, but taken as 0.1 eV. The transitions between bands are smeared by 0.1 eV, and their lifetimes, which would smooth peaks and dips, are left out.", "A reflectance is a flat surface's at normal incidence, and the colour is that of its mirror reflection in daylight. They and ε are means over polarisations. The film is free-standing and has that mean ε, and the sunlight is AM1.5G. The sphere is far smaller than the wavelength, and a value for a range is a mean over photon energy.", "The lowest plasmon is taken as the first energy at which ε₁ rises through zero with an ε₂ under 2, or under 5 if that zero is sharp. The strongest peak of energy loss can lie far higher. Over 8 eV ε₁ often grazes zero, so the plasmon can be many eV wide, and another zero could have counted. Its energy hasn't been tested against measurement."], "values": {"unscreened_plasma_energy_of_free_electrons_eV": 3.7, "least_unscreened_plasma_energy_over_polarisations_eV": 3.42, "polarisation_of_plasmon_and_onset": "along b", "lowest_plasmon_eV": 11.38, "interband_onset_eV": null, "reflectance_percent": {"450 nm": 60, "550 nm": 59, "633 nm": 57, "650 nm": 58}, "permittivity_at_633_nm": {"ε1": 20, "ε2": 33}, "interband_ε2": {"0.5 eV": 29, "0.75 eV": 16, "1 eV": 6.8, "1.25 eV": 8.4, "1.5 eV": 24, "2 eV": 32, "3 eV": 29, "5 eV": 13}, "colour_CIELAB": {"L*": 81, "a*": -1, "b*": -1, "C*": 2}, "sunlight_absorbed_by_an_opaque_piece_percent": 44, "daylight_through_a_10_nm_film_percent": 11, "width_of_hyperbolic_range_eV": 0.0, "absorption_of_a_small_sphere_in_water_um2_per_um3": {"400 to 700 nm": 6.5, "700 to 1350 nm": 1.8}, "mean_interband_ε2_from_800_to_2500_nm": 15}, "structure": {"cell": {"a": 4.316, "b": 6.112, "c": 12.942}, "sites": [["Ti", "2a", 0, 0, 0], ["Ti", "4i", 0, 0, 0.3386], ["Ti", "4j", 0.5, 0, 0.1679], ["Ru", "4h", 0, 0.2531, 0.5], ["Ru", "8l", 0, 0.2488, 0.1677], ["Al", "2d", 0.5, 0, 0.5]], "relaxed_in": "r²SCAN", "starting_structure": "a calculated one from the Alexandria database"}, "ground_state": {"method": "r²SCAN", "program": "dft", "energy_above_hull_meV_per_atom": 0, "magnetic_order": "none"}, "notes_on_the_results": {"notes": ["The free electrons' plasma energy is 3.70 eV (3.6 along a, 4.0 along b and 3.4 along c). The plasmon is given for light polarised along b, where the crystal conducts best. That polarisation's ε₁ first rises through zero at 0.79 eV, but with an ε₂ of 12 that is too damped to count as a plasmon. The lowest zero that is sharp, or has little loss, is the plasmon at 11.38 eV.", "Up to 8 eV, the mean ε₂ of the transitions between bands has a local peak of 39 at 2.4 eV. For light polarised along b, the ε₂ of the transitions between bands is already over 1 at 0.3 eV, the lowest energy that is looked at, so no onset is given. A clear window, in which it stays under 1 just above the plasmon, is looked for only where the plasmon lies under 5 eV.", "Between 0.5 and 5 eV, a small sphere of it in water absorbs with its most prominent peak at 0.82 eV, where its cross-section for each volume is 5.3 μm² per μm³ and ε is 2.2 + 11i for the polarisation that absorbs most. By 5 eV that cross-section has risen further, to 34. The sphere's plasmon needs ε₁ near −3.5 and a small ε₂.", "From 3.52 eV to 3.65 eV, ε₁ is negative for one polarisation and positive for another, and that is the widest of several such stretches. But to count as hyperbolic it has to be larger in size than ε₂ in both, and no such range is 0.05 eV wide. Within that stretch it comes nearest at 3.58 eV, where ε is −1.4 + 30i along a, 1.4 + 29i along b and −1.2 + 28i along c."]}, "run_times": {"this_property": ["r²SCAN single point with independent-particle optics (12 atoms, 360 k-points, 180-point k-mesh for the optics, 188 bands, k·p interpolation between the k-points): 3.4 min on 4 vCPUs (AMD EPYC)."]}}